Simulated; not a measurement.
{"series": "Knocking atoms off Si(111), with one H on each top Si atom, then modified (added HCl: 2 in the cell, or 1.7 per nm²), along the normal", "what_changes": "the kicked atoms", "about": "These values are gathered from the members' own records, and the series may have further members that aren't given here. A pair of members is compared in the methods that have both. The methods disagree on it if two put it in opposite orders, each by more than any stated margin, and it's otherwise too close to tell if one is within that margin. Signs are counted likewise. A percentage is null where the mean size is within the margin. Agreement between methods doesn't show that they're right.", "quantities": [{"quantity": "the least kick that takes it off, in eV", "methods_and_checks": ["Molecular dynamics in r²SCAN in VASP, on few k-points, with each threshold found to within 3%. Where surfaces are compared, each has one site, chosen for its few bonds to the host, and beside a foreign atom if any is. It needn't be the easiest site. A group's atoms all get the same velocity, and the threshold for a recoil of just one of them could be quite different. A sample was searched again in other functionals. Three thresholds in r²SCAN were checked against electron-beam damage. A threshold's largest part is the energy to free an atom, which was checked by 24 elements' cohesive energies, without zero-point or spin–orbit terms. In r²SCAN those are a mean of 0.36 eV (6%) off, and the differences between elements 0.51 eV (25%), of which 94% have the right sign. The three thresholds meet the marks that were set beforehand, but those differences miss theirs, of 20%, so a comparison between elemental solids is rough."], "members": [{"member": "Cl from atom 72, with 1 bond to Si", "r²SCAN": 4.79}, {"member": "H from atom 64, with 1 bond to Si", "r²SCAN": 4.02}, {"member": "SiH₂ from atom 48, with 2 bonds to Si", "r²SCAN": 6.35}]}, {"quantity": "the frozen removal energy, in eV", "methods_and_checks": ["In VASP, on few k-points. The energy to take the kicked atoms far away with every atom frozen, theirs and the slab's, as single points on the r²SCAN structure. The slab and the free atoms are each neutral, and each the lowest that a few starting spins led to. The other methods start from r²SCAN's electronic states, and only rVV10 has long-range dispersion. Nothing relaxes, so it's more than a desorption energy. It can't be measured."], "members": [{"member": "Cl from atom 72, with 1 bond to Si", "r²SCAN": 4.16, "r²SCAN+rVV10": 4.27, "PBEsol": 4.42, "RPBE": 3.9, "HSE06": 4.16}, {"member": "H from atom 64, with 1 bond to Si", "r²SCAN": 3.65, "r²SCAN+rVV10": 3.66, "PBEsol": 3.65, "RPBE": 3.48, "HSE06": 3.63}, {"member": "SiH₂ from atom 48, with 2 bonds to Si", "r²SCAN": 5.0, "r²SCAN+rVV10": 5.07, "PBEsol": 5.11, "RPBE": 4.34, "HSE06": 4.96}], "agreement": {"margin": 0.1, "all methods": {"on_each_member's_sign": {"agree": 3, "disagree": 0}, "on_each_pair's_order": {"agree": 3, "disagree": 0}}, "r²SCAN+rVV10 against r²SCAN": {"on_each_member's_sign": {"agree": 3, "disagree": 0}, "on_each_pair's_order": {"agree": 3, "disagree": 0}, "mean_difference": 0.0633, "mean_absolute_difference_as_percent_of_the_mean_size": 1.5, "mean_absolute_difference_in_changes_between_members_as_percent_of_their_mean_size": 7.4}, "PBEsol against r²SCAN": {"on_each_member's_sign": {"agree": 3, "disagree": 0}, "on_each_pair's_order": {"agree": 3, "disagree": 0}, "mean_difference": 0.123, "mean_absolute_difference_as_percent_of_the_mean_size": 2.9, "mean_absolute_difference_in_changes_between_members_as_percent_of_their_mean_size": 19.3}, "RPBE against r²SCAN": {"on_each_member's_sign": {"agree": 3, "disagree": 0}, "on_each_pair's_order": {"agree": 3, "disagree": 0}, "mean_difference": -0.363, "mean_absolute_difference_as_percent_of_the_mean_size": 8.5, "mean_absolute_difference_in_changes_between_members_as_percent_of_their_mean_size": 36.3}, "HSE06 against r²SCAN": {"on_each_member's_sign": {"agree": 3, "disagree": 0}, "on_each_pair's_order": {"agree": 3, "disagree": 0}, "mean_difference": -0.02, "mean_absolute_difference_as_percent_of_the_mean_size": 0.5, "mean_absolute_difference_in_changes_between_members_as_percent_of_their_mean_size": 3.0}}}]}